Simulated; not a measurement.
{"formula": "Cr2ReO6", "space_group": "P4_2/mnm", "property": "relaxed structure and formation energy", "method": {"name": "r²SCAN+U (U = 1 eV on Cr)", "program": "dft", "known_error": "On oxides and halides with a U in our tests, it missed measured formation enthalpies by 0.03 eV per atom and volumes by 1% on average. Its competing phases and elements may have used any of our builds. Put on one zero, their energies agreed within 0.13 meV per atom in nine of ten, but about one magnetic run in fifty ended in another state."}, "notes": ["A learned potential took the relaxation's first steps, and DFT finished it. No distortion of lower symmetry was looked for, except any that an order of spins or orbitals brings, so the crystal may be unstable against one.", "The values with spin–orbit coupling rest on a further run, with no atom moved and the spins started along c. All the others leave it out.", "The hull is built from a list of measured and predicted phases of these elements, in the same method. Most of those were relaxed by a learned potential and then loosely by DFT, which in a few left the potential's cell as it was.", "The energies of the metals with a U, and of O₂, F₂ and Cl₂, each have a shift that is fitted to measured formation enthalpies.", "A label such as O1 counts that element's sites, in the structure's order.", "The formation energy is relative to Cr's fitted energy, hcp Re and O₂'s fitted energy.", "Our list of phases has no other structure of this formula, so none was compared.", "The magnetic orders were compared without spin–orbit coupling, which is strong on Re, and can change which is lowest.", "r²SCAN+U can choose the wrong magnetic order, or give one to a crystal that really has none."], "caution": "Some of these results are doubtful; see the notes after them.", "values": {"formation_energy_eV_per_atom": -2.142, "energy_above_hull_meV_per_atom": 11, "band_gap_eV": 0.34, "gap_is_direct": false, "least_direct_gap_eV": 0.78, "density_g_per_cm3": 6.94, "volume_Å3_per_atom": 10.27, "magnetic_order": "ferromagnetic", "kind_of_order_is_decided_in_this_method": true, "net_moment_μB_per_formula_unit": 7.0, "formation_energy_with_spin_orbit_eV_per_atom": -2.135, "band_gap_with_spin_orbit_eV": 0.33, "dimensions_of_bonding": 3, "is_polar": false, "nearest_neighbours_Å": {"Re–O": 1.9, "Cr–O": 1.97}, "neighbours": {"Cr": "6 O (4 at 1.97 and 2 at 1.99 Å) [CrO₆ octahedron, angles 77 to 100°]", "Re": "6 O (2 at 1.90 and 4 at 1.92 Å) [ReO₆ octahedron, angles 80 to 100°]", "O1": "1 Re at 1.90 Å and 2 Cr at 1.99 Å", "O2": "1 Re at 1.92 Å and 2 Cr at 1.97 Å"}, "shortest_distances_of_other_pairs_Å": {"Cr–Cr": 3.0, "Cr–Re": 3.01}, "lowest_mixture_of_other_formulas": [{"formula": "Cr2O3", "space_group": "R-3c", "share_of_atoms": 0.556, "formation_energy_eV_per_atom": -2.375, "structure_is_from": "the Materials Project"}, {"formula": "ReO3", "space_group": "Pm-3m", "share_of_atoms": 0.444, "formation_energy_eV_per_atom": -1.876, "structure_is_from": "the Materials Project"}], "energy_above_that_mixture_meV_per_atom": 11}, "measured": ["Measured at an unlisted temperature: a = 4.542 Å and c = 8.917 Å (Mikhailova et al., Journal of Solid State Chemistry 182, 1506, 2009; COD 1528740). The relaxed volume is 0.5% larger. In the measured cell, the relaxed fractional coordinates put every atom within 0.06 Å of its measured place.", "The measured magnetic order of its Cr atoms is antiferromagnetic, with k = (1/2, 0, 1/2), at 2 K, by neutron diffraction, on a powder (Alonso and Fernandez Diaz, Experimental report 5-31-2464, 2017).", "A real order can be non-collinear, or repeat over a longer distance than any of the few arrangements that are calculated.", "Measured: volume 10.22 Å³/atom (diffraction)."], "structure": {"cell": {"a": 4.526, "c": 9.027}, "sites": [["Cr", "4e", 0, 0, 0.3339], ["Re", "2a", 0, 0, 0], ["O", "4f", 0.2964, 0.2964, 0], ["O", "8j", 0.3071, 0.3071, 0.3365]], "relaxed_in": "r²SCAN+U (U = 1 eV on Cr)", "before_relaxation": {"source": "a measured one from the Crystallography Open Database", "space_group": "P4_2/mnm", "cell": {"a": 4.542, "c": 8.917}, "sites": [["Cr", "4e", 0, 0, 0.3329], ["Re", "2a", 0, 0, 0], ["O", "4f", 0.293, 0.293, 0], ["O", "8j", 0.2985, 0.2985, 0.3383]]}}, "notes_on_the_results": {"notes": ["Through its 6 O, Cr shares edges with 1 Cr and 1 Re, and corners with 4 Cr (Cr–O–Cr 128°) and 4 Re. Through its 6 O, Re shares edges with 2 Cr, and corners with 8 Cr.", "The relaxed crystal is itself among the listed phases, one from the Materials Project, and the Materials Project or the COD lists a sample in its space group.", "The gap depends on the magnetic order: on the k-points of the final runs in r²SCAN+U, an order with opposed spins at +6.5 meV per Cr or Re atom has a gap about 0.4 eV wider than the given order's.", "Occupations of the d shells' natural orbitals, out of 1 for each spin, with U = 1 eV on Cr: Cr, majority 0.98, 0.96, 0.95, 0.35, 0.31 and minority 0.23, 0.22, 0.09 × 2, 0.07.", "The electrons with a U may settle in several states, and this is the lowest that a search found in this cell.", "The band gap is indirect, from R to M. Both edges of the gap belong to the majority spin. The least direct gap within one spin lies at A.", "The crystal has moments on Re, which has no U, and in our tests on such compounds the gap in r²SCAN+U was typically a third of HSE06's."]}, "run_times": {"relaxation_and_ground_state": ["r²SCAN+U single point, 14 runs (18 atoms): from 6 s (32 k-points, spin-polarised, light settings) to 27 s (100 k-points, spin-polarised, light settings) on 4 vCPUs (AMD EPYC), summing to 3.2 min.", "r²SCAN+U single point, 18 runs (spin-polarised): from 12 s (18 atoms, 256 k-points) to 35 s (36 atoms, 128 k-points) on 16 vCPUs (AMD EPYC), summing to 5.4 min.", "r²SCAN+U search for the lowest filling of the orbitals, 2 runs (18 atoms, 18 k-points, spin-polarised, light settings): 7 to 14 s each on 4 vCPUs (AMD EPYC).", "r²SCAN+U relaxation, 3 runs (spin-polarised): from 18 s (18 atoms, 100 k-points, 6 steps) to 40 s (36 atoms, 60 k-points, 5 steps) on 16 vCPUs (AMD EPYC), summing to 82 s.", "r²SCAN+U single point with band energies, 2 runs (18 atoms, 256 k-points, spin-polarised): 12 s (bands at 11 k-points) and 18 s (bands at 72 k-points) on 16 vCPUs (AMD EPYC).", "r²SCAN+U single point with band energies (18 atoms, 64 k-points, bands at 17 k-points, spin-polarised): 17 s on 4 vCPUs (AMD EPYC).", "r²SCAN+U+SOC single point with band energies (18 atoms, 64 k-points, bands at 17 k-points): 56 s on 16 vCPUs (AMD EPYC).", "Together these used 2.5 vCPU-hours."]}}